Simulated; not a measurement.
{"formula": "Ag2CdSiTeSe3", "space_group": "Cm", "property": "point defect", "of": {"defect": "N on Te's site"}, "method": {"name": "DD-RSH-CAM supercell at one k-point, with the atoms held where r²SCAN+rVV10 left them after a search in PBEsol, and corrected for its size", "program": "VASP 6.6.1, with our DFT code for the band gap and the permittivities, and pydefect 0.10.1 for the correction", "known_error": "Four deep acceptors' levels were 0.4 to 1.2 eV deeper than measured."}, "notes": ["Charges from +1 to −1 were calculated, in a supercell of 48 atoms whose images lie 11.1 Å apart. There, at one mean-value k-point, away from Γ, VASP relaxed eight defect structures with PBEsol, and then, with r²SCAN+rVV10, the best at each charge that the defect held. A relaxation stops, often at its first step in the second functional, once it is predicted to gain under 4 meV more in the first or 8 meV in the second, and that gain is counted. One that runs out of steps may have up to 50 meV left. The size correction (after Kumagai and Oba) uses a static permittivity of 9.7 to 11.2 by axis.", "Only the nearest neighbours are listed, so longer bonds may be left out.", "A shallow level's depth isn't the hybrid's own, since the model takes its mass and permittivity from the study in r²SCAN.", "The remaining notes are on the crystal's structure and ground state.", "r²SCAN+rVV10 puts Cu's and Ag's filled d levels too high, so such a compound's gap is typically 0.6 to 1.1 eV too narrow, and can close."], "caution": "Some of these results are doubtful; see the notes after them.", "values": {"host_band_gap_eV": 1.52, "stable_charges": [0, -1], "transition_levels": [{"charges": "0/-1", "above_valence_band_eV": 0.1, "below_conduction_band_eV": 1.42, "kind": "shallow acceptor"}]}, "structure": {"cell": {"a": 8.453, "b": 8.272, "c": 7.328, "beta": 124.04}, "sites": [["Ag", "4b", 0, 0.2284, 0], ["Cd", "2a", 0.4725, 0, 0.4823], ["Si", "2a", 0.965, 0, 0.4795], ["Te", "2a", 0.3234, 0, 0.7419], ["Se", "2a", 0.8543, 0, 0.7006], ["Se", "4b", 0.3675, 0.2787, 0.2518]], "relaxed_in": "r²SCAN+rVV10", "starting_structure": "a calculated one from the Open Quantum Materials Database"}, "ground_state": {"method": "r²SCAN+rVV10", "program": "our DFT code", "energy_above_hull_meV_per_atom": 62, "magnetic_order": "none"}, "notes_on_the_results": {"notes": ["VASP then ran DD-RSH-CAM on two of the defect's structures and on the perfect cell, with the atoms held. Those are the states that were stable in r²SCAN or might become so, and the hybrid hasn't tested any other charge. The valence-band top is the perfect cell's highest level, moved by r²SCAN's step from its k-point to the true top, and the gap of 1.5 eV is DD-RSH-CAM's by our DFT code. These values leave out spin–orbit coupling, which hardly changes the ground state's gap. DD-RSH-CAM's share of exact exchange falls from 100% at short range to 13% at long range, which is the inverse of the crystal's electronic permittivity, and is half way between at 0.4 Å.", "As the Fermi level rises through the gap, the defect's charge goes from 0 to −1. (0/−1) is shallow: no deeper state of its hole was found, and a hydrogen-like model with a calculated band mass of 0.81 free-electron masses binds it by roughly 0.097 eV. No positive state was found to be stable in the gap.", "Counting from the valence-band top, the study from r²SCAN+rVV10's energies, in HSE06's gap of 1.2 eV, has (0/−1) shallow, about 0.097 eV from the valence-band top by a hydrogen-like model.", "At a charge of −1, it has 1 Si at 1.67 Å, 1 Cd at 2.20 Å and 2 Ag at 2.25 Å, where Te had 1 Si at 2.52 Å, 2 Ag at 2.77 Å and 1 Cd at 2.81 Å, and lies 0.5 Å off the site, and 2 Ag atoms have moved 0.8 Å towards the defect's site.", "In DD-RSH-CAM some of the charge is in a band at a charge of 0, so that state is left out.", "These further numbers aren't settled. A state at a charge of 0 isn't counted, since some of the charge is in a band. If it is counted, then by DD-RSH-CAM's own states, at 0 and −1, (0/−1) lies 0.16 eV above the valence-band top. The energy of so spread a hole depends on the cell. At its one k-point, the perfect crystal's highest filled level lies 0.16 eV below the valence-band top, and the hole gains up to 0.22 eV by exchange with itself."]}, "run_times": {"this_property": ["Our DFT code, r²SCAN DFPT permittivity and Born charges with their ground state (8 atoms, 180 k-points, further k-points of its own for the field's response): 2.5 min on 16 vCPUs (AMD EPYC).", "Our DFT code, RPA@r²SCAN dielectric matrix at one q-point with its ground state (8 atoms, 4 k-points, 886 empty bands, 150 eV screening cutoff): 34 s on 16 vCPUs (AMD EPYC).", "Our DFT code, DD-RSH-CAM single point (8 atoms, 75 k-points): 1.9 min on 16 vCPUs (AMD EPYC).", "Our DFT code, DD-RSH-CAM's screened stand-in single point with band energies (8 atoms, 75 k-points, bands at 1 k-point): 2.5 min on 16 vCPUs (AMD EPYC).", "Our DFT code, r²SCAN single point, 2 runs (8 atoms): 11 s (45 k-points) and 22 s (180 k-points) on 4 vCPUs (AMD EPYC).", "Our DFT code, r²SCAN single point with band energies (8 atoms, 120 k-points, bands at 195 k-points): 22 s on 16 vCPUs (AMD EPYC).", "Our DFT code, r²SCAN single point with band energies, 2 runs (8 atoms, 120 k-points, bands at 15 k-points): 28 to 32 s each on 4 vCPUs (Intel Xeon).", "Our DFT code, HSE06 single point with band energies (8 atoms, 75 k-points, bands at 1 k-point): 80 s on 16 vCPUs (AMD EPYC).", "Our DFT code, r²SCAN single point with band energies (8 atoms, 100 k-points, bands at 4 k-points): 17 s on 4 vCPUs (AMD EPYC).", "Our DFT code, r²SCAN DFPT Γ-point phonons, permittivity and Born charges with their ground state (8 atoms, 180 k-points, further k-points of its own for the field's response): 2.6 min on 16 vCPUs (AMD EPYC).", "pydefect, finite-size charge corrections, 8 runs: 2 to 3 s each on 4 vCPUs, summing to 19 s.", "Its runs, timed or not, include those on the perfect crystal, and the semilocal search for the defect's structures."]}}